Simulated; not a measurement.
{"formula": "BaAg2SnTeSe3", "space_group": "P1", "property": "band gap under pressure", "method": {"name": "r²SCAN+rVV10, from cells of slightly less and more volume with the shape and atoms relaxed, at 0 K", "program": "dft", "known_error": "In our tests of r²SCAN on nine mostly stiff crystals without moments, the gap's dE/d ln V was on average 1.0 eV from the measured one and its dE/dP 7 meV per GPa, though a soft crystal's error per GPa can be many times that."}, "notes": ["The slopes leave out spin–orbit coupling, which can change them.", "The remaining notes are on the crystal's structure and ground state.", "r²SCAN+rVV10 puts Cu's and Ag's filled d levels too high, so such a compound's gap is typically 0.6 to 1.1 eV too narrow, and can close."], "structure": {"cell": {"a": 6.677, "b": 6.653, "c": 6.817, "alpha": 114.74, "beta": 111.59, "gamma": 101.14}, "sites": [["Ag", "1a", 0, 0, 0], ["Ag", "1a", 0.3322, 0.3687, -0.0003], ["Ba", "1a", 0.6723, 0.1804, 0.4763], ["Sn", "1a", 0.1966, 0.7089, 0.5165], ["Te", "1a", 0.8056, 0.3228, 0.0826], ["Se", "1a", 0.1681, 0.0848, 0.5194], ["Se", "1a", 0.2069, 0.7188, 0.8975], ["Se", "1a", 0.554, 0.6612, 0.4856]], "relaxed_in": "r²SCAN+rVV10", "starting_structure": "a calculated one from the Open Quantum Materials Database"}, "values": {"gap_slope_with_pressure_meV_per_GPa": -89.1, "gap_slope_with_log_volume_eV": 2.64, "least_direct_gap_slope_with_log_volume_eV": 2.64, "hydrostatic_bulk_modulus_GPa": 29.6}, "ground_state": {"method": "r²SCAN+rVV10", "program": "dft", "energy_above_hull_meV_per_atom": 27, "band_gap_eV": 0.38, "band_gap_with_spin_orbit_eV": 0.4, "magnetic_order": "none"}, "notes_on_the_results": {"notes": ["With 1% less and more volume (steps of 0.01 in ln V), and the shape and atoms relaxed, the pressure changes by +0.30 and −0.29 GPa, which is a bulk modulus of 29.6 GPa. Each 1% of volume changes a by 0.38%, b by 0.38% and c by 0.32%, and the angles too.", "The r²SCAN+rVV10 gap changes by −26 meV when squeezed and by +27 meV when stretched, so dE/d ln V is 2.64 eV and dE/dP is −89.1 meV per GPa.", "The gap stays direct, so the least direct gap has nearly the same slope."]}, "run_times": {"this_property": ["r²SCAN+rVV10 relaxation in a fixed cell, 9 runs (8 atoms, 180 k-points): from 20 s (1 step) to 72 s (7 steps) on 16 vCPUs (AMD EPYC), summing to 7.5 min.", "r²SCAN+rVV10 single point with band energies, 3 runs (8 atoms, bands at 80 k-points): from 14 s (100 k-points) to 24 s (120 k-points) on 16 vCPUs (AMD EPYC), summing to 58 s.", "Together these used 2.3 vCPU-hours."]}}